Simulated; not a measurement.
{"formula": "Ba4WN4Cl2", "space_group": "P2_1/m", "property": "dielectric response", "method": {"name": "r²SCAN perturbation theory for the field, and r²SCAN+rVV10 finite displacements for the vibrations, at 0 K", "program": "dft", "known_error": "In our tests against measurements, in r²SCAN, electronic permittivities under 5, in transition metals' compounds, were typically 10% off (4 crystals), and static ones under 20 were 4% off (85, mostly measured at room temperature)."}, "notes": ["The indices and the reflectance, at normal incidence, hold well below the gap and above the vibrations, and the polarisability is by Clausius and Mossotti's relation. A single permittivity is a mean over directions, and the single index and the reflectance follow from the mean electronic permittivity. The principal indices are listed lowest first, and the birefringence is their spread.", "Tensors have x along a and y in the plane of a and b, and a Born tensor is that of the atom at its site's listed position, with a row for each direction of the field. An element's sites are numbered in the structure's order.", "The listed frequencies are harmonic, at Γ and transverse, with each degenerate set given once. Stability away from Γ wasn't calculated.", "The values leave out spin–orbit coupling.", "The remaining notes are on the crystal's structure and ground state.", "The gap in r²SCAN+rVV10 is typically 20 to 30% too narrow, by our tests."], "structure": {"cell": {"a": 8.435, "b": 6.151, "c": 10.679, "beta": 100.16}, "sites": [["Ba", "2e", -0.0021, 0.25, 0.3682], ["Ba", "2e", 0.2891, 0.25, 0.7105], ["Ba", "2e", 0.4411, 0.25, 0.3798], ["Ba", "2e", 0.8126, 0.25, 0.913], ["W", "2e", 0.7759, 0.25, 0.6007], ["N", "2e", 0.6109, 0.25, 0.6966], ["N", "2e", 0.9674, 0.25, 0.7171], ["N", "4f", 0.2398, 0.5026, 0.5028], ["Cl", "2e", 0.1614, 0.25, 0.1026], ["Cl", "2e", 0.6584, 0.25, 0.1613]], "relaxed_in": "r²SCAN+rVV10", "starting_structure": "a calculated one from the Materials Project"}, "values": {"static_permittivity": 12.2, "electronic_permittivity": 4.05, "ionic_permittivity": 8.17, "refractive_index": 2.01, "principal_refractive_indices": [1.95, 2.034, 2.052], "birefringence": 0.103, "reflectance_below_the_gap": 0.113, "electronic_polarisability_Å3_per_formula_unit": 32.8, "static_permittivity_tensor": [[11.2, 0, 0.34], [0, 16.3, 0], [0.34, 0, 9.16]], "electronic_permittivity_tensor": [[4.14, 0, 0.03], [0, 4.21, 0], [0.03, 0, 3.8]], "born_charges_e": [{"site": "Ba1", "mean": 2.35, "tensor": [[2.68, 0, -0.12], [0, 2.74, 0], [-0.29, 0, 1.62]]}, {"site": "Ba2", "mean": 2.89, "tensor": [[3.57, 0, -0.15], [0, 2.74, 0], [-0.02, 0, 2.36]]}, {"site": "Ba3", "mean": 2.38, "tensor": [[2.77, 0, 0.12], [0, 2.79, 0], [0.25, 0, 1.58]]}, {"site": "Ba4", "mean": 2.63, "tensor": [[1.75, 0, 0.01], [0, 2.14, 0], [0.01, 0, 4.01]]}, {"site": "W", "mean": 2.31, "tensor": [[2.32, 0, 0.1], [0, 2.67, 0], [0.02, 0, 1.94]]}, {"site": "N1", "mean": -2.43, "tensor": [[-3.66, 0, 0.72], [0, -1.45, 0], [0.22, 0, -2.18]]}, {"site": "N2", "mean": -2.37, "tensor": [[-3.35, 0, -0.88], [0, -1.36, 0], [-0.34, 0, -2.39]]}, {"site": "N3", "mean": -2.5, "tensor": [[-1.9, -0.02, 0.07], [-0.07, -3.76, 1.18], [0.06, 0.88, -1.85]]}, {"site": "Cl1", "mean": -1.36, "tensor": [[-0.95, 0, -0.16], [0, -1.59, 0], [-0.29, 0, -1.54]]}, {"site": "Cl2", "mean": -1.4, "tensor": [[-1.33, 0, 0.22], [0, -1.18, 0], [0.32, 0, -1.69]]}], "infrared_active_frequencies_cm-1": [25, 37, 56, 74, 76, 83, 102, 103, 108, 112, 113, 120, 128, 137, 142, 158, 166, 173, 178, 194, 237, 324, 330, 334, 408, 428, 723, 731, 798, 907], "permittivity_that_each_adds": [0.0, 0.73, 0.06, 0.04, 0.88, 0.33, 0.25, 0.99, 0.51, 0.75, 0.04, 0.03, 0.12, 1.27, 0.04, 0.0, 0.17, 0.74, 0.02, 0.18, 0.01, 0.08, 0.0, 0.27, 0.15, 0.0, 0.24, 0.19, 0.08, 0.0], "other_optical_frequencies_cm-1": [42, 44, 57, 65, 66, 71, 77, 79, 88, 92, 101, 102, 109, 119, 120, 123, 132, 133, 140, 175, 181, 194, 201, 224, 322, 346, 382, 392, 424, 719, 733, 751, 912], "highest_polar_longitudinal_frequency_cm-1": 908}, "ground_state": {"method": "r²SCAN+rVV10", "program": "dft", "energy_above_hull_meV_per_atom": 0, "magnetic_order": "none"}, "notes_on_the_results": {"notes": ["Of the 8.17 that the ions add to the mean permittivity, 1.27 comes from the vibration at 137 cm⁻¹ (kinetic energy 46% W, 40% Ba and 14% N), 0.99 from that at 103 cm⁻¹ (41% W, 26% Cl, 19% N and 14% Ba) and 0.88 from that at 76 cm⁻¹ (61% Ba and 27% Cl). The lowest vibration that adds 0.1 or more is at 37 cm⁻¹ (82% Ba and 11% Cl), and adds 0.73. The polar vibrations' mean frequency, weighted by what each adds and taken over inverse squares, is 86 cm⁻¹.", "The lowest optical vibration's kinetic energy is 79% Ba and 20% N, and the highest one's 100% N.", "The structure's symmetry forbids piezoelectricity."]}, "run_times": {"this_property": ["r²SCAN+rVV10 finite-difference Γ-point phonons with their ground state (22 atoms, 36 k-points): 4.3 min on 16 vCPUs (AMD EPYC).", "r²SCAN DFPT permittivity and Born charges with their ground state (22 atoms, 36 k-points, further k-points of its own for the field's response): 29 s on 16 vCPUs (AMD EPYC).", "Together these used 77 vCPU-minutes."]}}